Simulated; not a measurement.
{"material": "TiZn₃ on 4H-SiC(000-1)", "family": "contacts to silicon carbide", "design": {"semiconductor": "4H-SiC", "face": "(000-1)", "contact": "TiZn3"}, "name": "TiZn₃ on 4H-SiC(000-1)", "semiconductor": "4H-SiC", "semiconductor_face": "(000-1)", "contact": "TiZn3", "contact_structure": "relaxed from COD 1527931", "contact_space_group": "Pm-3m", "spin": "none, so any magnetic order is left out", "terminating_element": null, "segregated_element": null, "method": "Periodic cells of alternating semiconductor and contact, each with two interfaces and its own orientation of the contact, which takes the strain. The learned potential PET-MAD chose each cell's endings and arrangement. Our DFT code then relaxed all but the semiconductor's middle in r²SCAN (PAW, 480 eV). A barrier joins r²SCAN's Fermi level to the bulk's HSE06 band edges through the electrostatic potential in that middle, with spin–orbit coupling in the valence edge. It is the named face's, and the interface energy is the mean of that face's and the opposite one's. The interface energy is against the bulk semiconductor and the strained contact, whose strain energy is the learned potential's, at the chemical potentials given, and against the pure element for any added atoms. A relaxation has settled once its forces are under 0.12 eV/Å and the next step promises under 0.03 eV, or once they are under 0.35 eV/Å and two steps have gained under 0.03 eV.", "check_against_measurements": {"summary": "This method failed its comparison with measurements on such contacts. Against 8 published barriers of cleanly laid or reacted contacts on bare 6H-SiC, it was 0.39 eV off (root mean square), and 0.18 eV too high on average. Seven more, on oxygen-covered 3C-SiC, were 0.71 eV too low. Over all 15, the difference between two contacts was 0.51 eV off, which is worse than the 0.41 eV of predicting none, and had the right sign in only 12 of 23 pairs that differ by 0.2 eV or more. Most compounds, and interface energies, are unchecked. The calculated gaps are 0.11 to 0.14 eV under the measured ones in Hara's thesis (Kyoto University). So these values are this method's, and aren't known to be a real contact's.", "properties": {}}, "notes": ["on this polar face the barrier is rough, as the potential's slope in the semiconductor's middle is followed in a straight line to the face", "every interface is clean and at 0 K; the search lets the outer 3 to 4 Å of each crystal mix, which for a reactive metal can take up most or all of the contact, as that may be only 11 Å thick", "the search is short and can miss the lowest arrangement, and the barriers have no image lowering or band bending", "the k-mesh is shifted to leave out the zone's centre, so states at a band's very edge aren't sampled; a negative barrier means that the Fermi level lies in the band, and its size is rough", "VASP supplied the band edges' small steps from the k-mesh to the true extrema, and the spin–orbit shift", "the search could add or remove outer atoms, so the element that meets the contact needn't be the one that usually ends this face"], "electron_barrier_eV": 1.54, "hole_barrier_eV": 1.59, "hse06_band_gap_eV": 3.14, "interface_energy_J_per_m2": 1.35, "values_are": "means over the cells", "cells_without_a_result": 0, "barrier_standard_error_eV": 0.16, "barrier_standard_error_is": "from the 0.27 eV by which such a contact's cells usually scatter", "chemical_potentials_against_the_elements_eV": {"Si": -0.36, "C": -0.36, "Ti": -0.45, "Zn": -0.15}, "cells": [{"contact_face": "(100)", "contact_strains_percent": [0.9, -2.9], "area_angstrom2": 73.7, "formula": "C72Si80Ti20Zn51", "electron_barrier_eV": 1.6, "hole_barrier_eV": 1.53, "interface_energy_J_per_m2": 1.37, "rough_electron_barrier_at_the_opposite_face_eV": 1.11, "k_mesh": [6, 2, 1], "largest_force_eV_per_angstrom": 0.037, "relaxation_settled": true, "thickest_mixed_layer_angstrom": 0.1, "contact_atoms": 71, "contact_atoms_over_3.6_angstrom_from_the_semiconductors": 50, "structure_from_the_learned_potential": {"lattice_angstrom": [[4.614, 2.664, 0.0], [-9.227, 10.655, 0.0], [3.411, -1.522, 35.862]], "species": ["Zn", "Zn", "Zn", "Zn", "Zn", "Zn", "Zn", "Zn", "Zn", "Zn", "Zn", "Zn", "Zn", "Zn", "Zn", "Ti", "Ti", "Ti", "Ti", "Ti", "Si", "Si", "Si", "Si", "Si", "Si", "Si", "Si", "Si", "C", "C", "C", "C", "C", "C", "C", "C", "C", "Si", "Si", "Si", "Si", "Si", "Si", "Si", "Si", "Si", "C", "C", "C", "C", "C", "C", "C", "C", "C", "Si", "Si", "Si", "Si", "Si", "Si", "Si", "Si", "Si", "C", "C", "C", "C", "C", "C", "C", "C", "C", "Si", "Si", "Si", "Si", "Si", "Si", "Si", "Si", "Si", "C", "C", "C", "C", "C", "C", "C", "C", "C", "Si", "Si", "Si", "Si", "Si", "Si", "Si", "Si", "Si", "C", "C", "C", "C", "C", "C", "C", "C", "C", "Si", "Si", "Si", "Si", "Si", "Si", "Si", "Si", "Si", "C", "C", "C", "C", "C", "C", "C", "C", "C", "Si", "Si", "Si", "Si", "Si", "Si", "Si", "Si", "Si", "C", "C", "C", "C", "C", "C", "C", "C", "C", "Si", "Si", "Si", "Si", "Si", "Si", "Si", "Si", "Si", "C", "C", "C", "C", "C", "C", "C", "C", "C", "Si", "Si", "Zn", "Si", "Si", "Si", "Si", "Si", "Si", "Ti", "Ti", "Ti", "Ti", "Zn", "Ti", "Zn", "Zn", "Zn", "Zn", "Zn", "Zn", "Zn", "Zn", "Zn", "Zn", "Zn", "Zn", "Zn", "Zn", "Ti", "Ti", "Ti", "Ti", "Ti", "Zn", "Zn", "Zn", "Zn", "Zn", "Zn", "Zn", "Zn", "Zn", "Zn", "Zn", "Zn", "Zn", "Zn", "Zn", "Ti", "Ti", "Ti", "Ti", "Ti", "Zn", "Zn", "Zn", "Zn", "Zn"], "cartesian_positions_angstrom": [[-1.375, 8.646, -14.497], [-0.889, 2.48, -14.495], [1.419, 3.86, -14.477], [-3.64, 7.291, -14.477], [-2.8, 11.001, -14.478], [-8.791, 10.722, -14.478], [-4.936, 9.733, -14.476], [-6.344, 12.171, -14.473], [-2.316, 4.841, -14.381], [-0.042, 6.232, -14.378], [-6.824, 10.266, -12.869], [-5.653, 8.054, -12.682], [1.07, 1.732, -12.683], [-1.808, 6.519, -12.517], [1.662, 5.838, -12.512], [-3.085, 8.931, -12.37], [3.114, 3.522, -12.369], [-0.26, 3.92, -12.351], [-4.426, 5.81, -12.353], [-4.575, 11.568, -12.318], [-6.201, 10.629, -10.425], [-3.057, 10.655, -10.411], [0.008, 0.019, -10.41], [-4.637, 7.966, -10.396], [1.503, 2.658, -10.396], [-1.523, 7.944, -10.369], [-1.574, 2.703, -10.368], [-2.987, 5.303, -10.335], [0.023, 5.419, -10.335], [-4.632, 11.535, -9.827], [3.058, 3.565, -9.823], [-3.074, 8.861, -9.824], [-4.588, 6.19, -9.795], [-0.01, 3.588, -9.796], [-6.155, 8.872, -9.748], [1.528, 0.891, -9.748], [-3.059, 3.568, -9.654], [-1.517, 6.225, -9.655], [-4.618, 11.543, -7.913], [3.07, 3.557, -7.899], [-3.077, 8.876, -7.9], [-4.602, 6.204, -7.877], [-0.007, 3.571, -7.878], [-6.153, 8.879, -7.873], [-7.692, 11.545, -7.872], [-3.069, 3.559, -7.804], [-1.53, 6.221, -7.805], [-0.009, 1.785, -7.278], [-1.537, 9.758, -7.278], [-4.61, 9.771, -7.279], [-6.148, 12.436, -7.279], [-7.698, 9.765, -7.27], [-3.085, 7.113, -7.25], [1.539, 4.431, -7.25], [-1.527, 4.443, -7.215], [0.006, 7.115, -7.215], [-0.003, 1.778, -5.362], [-7.694, 9.767, -5.363], [-6.149, 12.432, -5.365], [-6.153, 7.103, -5.362], [-4.613, 9.772, -5.365], [0.002, 7.113, -5.33], [-3.081, 7.112, -5.348], [1.541, 4.433, -5.348], [-1.531, 4.44, -5.33], [1.537, 0.89, -4.736], [-6.152, 8.881, -4.736], [-4.616, 11.544, -4.73], [-4.616, 6.224, -4.718], [-3.078, 8.885, -4.728], [-3.074, 3.549, -4.717], [-1.541, 6.221, -4.717], [3.079, 3.549, -4.727], [0.004, 3.548, -4.718], [1.538, 0.888, -2.832], [-6.152, 8.879, -2.832], [-4.614, 11.543, -2.832], [-4.614, 6.215, -2.832], [-3.076, 8.879, -2.832], [-3.076, 3.552, -2.832], [-1.538, 6.215, -2.832], [3.076, 3.552, -2.832], [0.0, 3.552, -2.832], [-6.152, 10.655, -2.209], [-4.614, 7.991, -2.209], [-3.076, 10.655, -2.209], [-3.076, 5.327, -2.209], [-1.538, 7.991, -2.209], [-1.538, 2.664, -2.209], [0.0, 5.327, -2.209], [0.0, 0.0, -2.209], [1.538, 2.664, -2.209], [-6.152, 10.655, -0.315], [-4.614, 7.991, -0.315], [-3.076, 10.655, -0.315], [-3.076, 5.327, -0.315], [-1.538, 7.991, -0.315], [-1.538, 2.664, -0.315], [0.0, 5.327, -0.315], [0.0, 0.0, -0.315], [1.538, 2.664, -0.315], [1.538, 0.888, 0.315], [-6.152, 8.879, 0.315], [-4.614, 11.543, 0.315], [-4.614, 6.215, 0.315], [-3.076, 8.879, 0.315], [-3.076, 3.552, 0.315], [-1.538, 6.215, 0.315], [3.076, 3.552, 0.315], [0.0, 3.552, 0.315], [1.538, 0.888, 2.203], [-6.152, 8.879, 2.203], [-4.614, 11.543, 2.203], [-4.614, 6.215, 2.203], [-3.076, 8.879, 2.203], [-3.076, 3.552, 2.203], [-1.538, 6.215, 2.203], [3.076, 3.552, 2.203], [0.0, 3.552, 2.203], [0.0, 1.776, 2.826], [-7.69, 9.767, 2.826], [-6.152, 12.431, 2.826], [-6.152, 7.103, 2.826], [-4.614, 9.767, 2.826], [0.0, 7.103, 2.826], [-3.076, 7.103, 2.826], [1.538, 4.44, 2.826], [-1.538, 4.44, 2.826], [-0.003, 1.777, 4.716], [-7.688, 9.773, 4.724], [-6.148, 12.42, 4.72], [-6.149, 7.103, 4.739], [-4.614, 9.768, 4.724], [-0.003, 7.104, 4.723], [-3.081, 7.103, 4.728], [1.546, 4.43, 4.712], [-1.538, 4.45, 4.711], [1.527, 0.904, 5.356], [-6.153, 8.883, 5.363], [-4.603, 11.544, 5.35], [-4.606, 6.203, 5.39], [-3.081, 8.874, 5.363], [-3.069, 3.547, 5.323], [-1.545, 6.222, 5.365], [3.082, 3.534, 5.355], [-0.004, 3.56, 5.338], [-3.056, 3.524, 7.188], [-0.011, 3.565, 7.215], [-3.094, 8.873, 7.253], [3.093, 3.515, 7.242], [-1.548, 6.225, 7.263], [-4.617, 11.522, 7.247], [1.538, 0.904, 7.252], [-6.17, 8.911, 7.266], [-4.604, 6.188, 7.302], [-6.16, 10.694, 7.812], [-1.518, 2.62, 7.81], [-0.0, 5.357, 7.821], [-4.636, 7.982, 7.877], [-3.081, 10.636, 7.874], [-1.564, 7.996, 7.904], [-9.194, 10.632, 7.891], [1.504, 2.713, 7.893], [-3.026, 5.264, 7.905], [-1.622, 2.442, 9.691], [0.143, 5.519, 9.703], [-6.36, 11.299, 9.715], [-4.907, 7.912, 9.751], [-2.813, 4.734, 9.75], [-2.867, 10.522, 9.763], [1.341, 3.228, 9.747], [-1.601, 8.327, 9.787], [-9.022, 10.44, 9.795], [-0.704, 3.942, 11.472], [3.066, 2.917, 11.542], [0.109, 7.628, 11.568], [-7.193, 9.662, 11.57], [-2.193, 6.329, 11.59], [-3.47, 8.738, 11.616], [0.779, 1.54, 11.603], [-4.889, 11.062, 11.708], [1.604, 5.271, 11.998], [-5.77, 7.37, 12.072], [-6.74, 11.635, 13.556], [-4.411, 12.955, 13.571], [-0.329, 5.776, 13.582], [-1.077, 2.054, 13.57], [1.162, 3.351, 13.577], [-2.576, 4.49, 13.592], [-3.879, 6.81, 13.616], [-5.333, 9.302, 13.626], [-1.646, 8.118, 13.641], [-3.076, 10.6, 13.644], [2.983, 2.862, 15.523], [-7.181, 9.791, 15.556], [0.21, 7.62, 15.556], [-0.704, 3.903, 15.531], [-3.487, 8.707, 15.547], [0.681, 1.519, 15.521], [-4.88, 11.125, 15.546], [-2.099, 6.293, 15.55], [1.599, 5.243, 15.496], [-5.79, 7.375, 15.53], [-4.42, 12.986, 17.499], [-5.317, 9.258, 17.488], [-2.545, 4.43, 17.494], [1.133, 3.384, 17.498], [-1.634, 8.168, 17.488], [-1.173, 2.046, 17.499], [-6.71, 11.661, 17.494], [-3.927, 6.843, 17.489], [-0.25, 5.752, 17.498], [-3.023, 10.58, 17.488], [2.959, 2.852, 19.478], [-7.172, 9.791, 19.418], [0.221, 7.632, 19.417], [-0.72, 3.892, 19.477], [-3.461, 8.721, 19.445], [0.653, 1.517, 19.482], [-4.848, 11.092, 19.51], [-2.103, 6.331, 19.506], [1.584, 5.226, 19.482], [-5.771, 7.387, 19.418]]}, "structure_relaxed_in_r2scan": {"lattice_angstrom": [[4.614, 2.664, 0.0], [-9.227, 10.655, 0.0], [3.421, -1.516, 35.898]], "species": ["Zn", "Zn", "Zn", "Zn", "Zn", "Zn", "Zn", "Zn", "Zn", "Zn", "Zn", "Zn", "Zn", "Zn", "Zn", "Ti", "Ti", "Ti", "Ti", "Ti", "Si", "Si", "Si", "Si", "Si", "Si", "Si", "Si", "Si", "C", "C", "C", "C", "C", "C", "C", "C", "C", "Si", "Si", "Si", "Si", "Si", "Si", "Si", "Si", "Si", "C", "C", "C", "C", "C", "C", "C", "C", "C", "Si", "Si", "Si", "Si", "Si", "Si", "Si", "Si", "Si", "C", "C", "C", "C", "C", "C", "C", "C", "C", "Si", "Si", "Si", "Si", "Si", "Si", "Si", "Si", "Si", "C", "C", "C", "C", "C", "C", "C", "C", "C", "Si", "Si", "Si", "Si", "Si", "Si", "Si", "Si", "Si", "C", "C", "C", "C", "C", "C", "C", "C", "C", "Si", "Si", "Si", "Si", "Si", "Si", "Si", "Si", "Si", "C", "C", "C", "C", "C", "C", "C", "C", "C", "Si", "Si", "Si", "Si", "Si", "Si", "Si", "Si", "Si", "C", "C", "C", "C", "C", "C", "C", "C", "C", "Si", "Si", "Si", "Si", "Si", "Si", "Si", "Si", "Si", "C", "C", "C", "C", "C", "C", "C", "C", "C", "Si", "Si", "Zn", "Si", "Si", "Si", "Si", "Si", "Si", "Ti", "Ti", "Ti", "Ti", "Zn", "Ti", "Zn", "Zn", "Zn", "Zn", "Zn", "Zn", "Zn", "Zn", "Zn", "Zn", "Zn", "Zn", "Zn", "Zn", "Ti", "Ti", "Ti", "Ti", "Ti", "Zn", "Zn", "Zn", "Zn", "Zn", "Zn", "Zn", "Zn", "Zn", "Zn", "Zn", "Zn", "Zn", "Zn", "Zn", "Ti", "Ti", "Ti", "Ti", "Ti", "Zn", "Zn", "Zn", "Zn", "Zn"], "cartesian_positions_angstrom": [[-1.37, 8.644, -14.516], [-0.89, 2.485, -14.517], [1.42, 3.848, -14.506], [-3.649, 7.296, -14.504], [-2.816, 10.972, -14.489], [-8.825, 10.728, -14.492], [-4.95, 9.708, -14.502], [-6.371, 12.173, -14.503], [-2.294, 4.865, -14.415], [-0.011, 6.246, -14.413], [-6.871, 10.242, -12.875], [-5.648, 8.053, -12.716], [1.077, 1.742, -12.716], [-1.798, 6.559, -12.579], [1.704, 5.82, -12.58], [-3.074, 8.923, -12.354], [3.115, 3.53, -12.357], [-0.222, 3.934, -12.332], [-4.397, 5.835, -12.327], [-4.623, 11.54, -12.288], [-6.227, 10.612, -10.43], [-3.053, 10.651, -10.423], [0.007, 0.023, -10.423], [-4.647, 7.962, -10.42], [1.498, 2.651, -10.42], [-1.524, 7.94, -10.377], [-1.575, 2.703, -10.378], [-2.968, 5.316, -10.336], [0.042, 5.428, -10.337], [-4.638, 11.53, -9.845], [3.056, 3.566, -9.825], [-3.075, 8.855, -9.825], [-4.586, 6.191, -9.792], [-0.007, 3.588, -9.792], [-6.161, 8.864, -9.739], [1.52, 0.888, -9.739], [-3.047, 3.578, -9.646], [-1.501, 6.228, -9.646], [-4.621, 11.539, -7.92], [3.069, 3.557, -7.901], [-3.076, 8.871, -7.901], [-4.603, 6.203, -7.88], [-0.006, 3.568, -7.881], [-6.156, 8.873, -7.872], [-7.697, 11.544, -7.872], [-3.065, 3.56, -7.802], [-1.526, 6.221, -7.801], [-0.01, 1.784, -7.269], [-1.536, 9.755, -7.27], [-4.61, 9.768, -7.277], [-6.15, 12.435, -7.277], [-7.702, 9.761, -7.266], [-3.083, 7.109, -7.244], [1.539, 4.431, -7.244], [-1.524, 4.443, -7.208], [0.009, 7.114, -7.208], [-0.004, 1.776, -5.361], [-7.696, 9.764, -5.364], [-6.148, 12.431, -5.367], [-6.154, 7.1, -5.361], [-4.612, 9.77, -5.367], [0.003, 7.112, -5.329], [-3.083, 7.11, -5.347], [1.54, 4.431, -5.347], [-1.529, 4.439, -5.329], [1.538, 0.888, -4.736], [-6.152, 8.879, -4.736], [-4.616, 11.542, -4.729], [-4.616, 6.222, -4.716], [-3.078, 8.884, -4.725], [-3.074, 3.548, -4.716], [-1.541, 6.22, -4.716], [3.078, 3.548, -4.726], [0.004, 3.547, -4.716], [1.538, 0.888, -2.832], [-6.152, 8.879, -2.832], [-4.614, 11.543, -2.832], [-4.614, 6.215, -2.832], [-3.076, 8.879, -2.832], [-3.076, 3.552, -2.832], [-1.538, 6.215, -2.832], [3.076, 3.552, -2.832], [0.0, 3.552, -2.832], [-6.152, 10.655, -2.209], [-4.614, 7.991, -2.209], [-3.076, 10.655, -2.209], [-3.076, 5.327, -2.209], [-1.538, 7.991, -2.209], [-1.538, 2.664, -2.209], [0.0, 5.327, -2.209], [0.0, 0.0, -2.209], [1.538, 2.664, -2.209], [-6.152, 10.655, -0.315], [-4.614, 7.991, -0.315], [-3.076, 10.655, -0.315], [-3.076, 5.327, -0.315], [-1.538, 7.991, -0.315], [-1.538, 2.664, -0.315], [0.0, 5.327, -0.315], [0.0, 0.0, -0.315], [1.538, 2.664, -0.315], [1.538, 0.888, 0.315], [-6.152, 8.879, 0.315], [-4.614, 11.543, 0.315], [-4.614, 6.215, 0.315], [-3.076, 8.879, 0.315], [-3.076, 3.552, 0.315], [-1.538, 6.215, 0.315], [3.076, 3.552, 0.315], [0.0, 3.552, 0.315], [1.538, 0.888, 2.203], [-6.152, 8.879, 2.203], [-4.614, 11.543, 2.203], [-4.614, 6.215, 2.203], [-3.076, 8.879, 2.203], [-3.076, 3.552, 2.203], [-1.538, 6.215, 2.203], [3.076, 3.552, 2.203], [0.0, 3.552, 2.203], [0.0, 1.776, 2.826], [-7.69, 9.767, 2.826], [-6.152, 12.431, 2.826], [-6.152, 7.103, 2.826], [-4.614, 9.767, 2.826], [0.0, 7.103, 2.826], [-3.076, 7.103, 2.826], [1.538, 4.44, 2.826], [-1.538, 4.44, 2.826], [-0.003, 1.774, 4.717], [-7.69, 9.771, 4.727], [-6.147, 12.42, 4.72], [-6.153, 7.102, 4.742], [-4.617, 9.766, 4.727], [-0.005, 7.102, 4.724], [-3.082, 7.101, 4.729], [1.543, 4.429, 4.712], [-1.539, 4.449, 4.712], [1.528, 0.904, 5.352], [-6.156, 8.882, 5.365], [-4.604, 11.542, 5.349], [-4.608, 6.202, 5.386], [-3.084, 8.872, 5.359], [-3.07, 3.545, 5.319], [-1.546, 6.221, 5.362], [3.08, 3.534, 5.349], [-0.006, 3.559, 5.332], [-3.056, 3.523, 7.182], [-0.012, 3.566, 7.208], [-3.097, 8.868, 7.253], [3.095, 3.517, 7.24], [-1.546, 6.222, 7.262], [-4.618, 11.523, 7.249], [1.539, 0.901, 7.252], [-6.176, 8.907, 7.271], [-4.612, 6.184, 7.301], [-6.159, 10.694, 7.826], [-1.513, 2.622, 7.8], [0.002, 5.355, 7.816], [-4.639, 7.977, 7.879], [-3.089, 10.628, 7.871], [-1.569, 7.988, 7.9], [-9.195, 10.634, 7.883], [1.503, 2.714, 7.882], [-3.027, 5.262, 7.9], [-1.635, 2.479, 9.684], [0.166, 5.498, 9.697], [-6.392, 11.354, 9.729], [-4.913, 7.921, 9.76], [-2.826, 4.725, 9.736], [-2.869, 10.498, 9.757], [1.355, 3.233, 9.731], [-1.593, 8.312, 9.791], [-9.024, 10.426, 9.784], [-0.694, 3.955, 11.478], [3.073, 2.958, 11.527], [0.113, 7.636, 11.558], [-7.18, 9.625, 11.533], [-2.193, 6.337, 11.58], [-3.481, 8.75, 11.637], [0.807, 1.527, 11.566], [-4.894, 11.072, 11.716], [1.607, 5.288, 11.971], [-5.761, 7.36, 12.059], [-6.739, 11.634, 13.546], [-4.39, 12.97, 13.548], [-0.333, 5.794, 13.586], [-1.064, 2.06, 13.565], [1.166, 3.362, 13.559], [-2.574, 4.488, 13.598], [-3.872, 6.811, 13.614], [-5.342, 9.295, 13.626], [-1.644, 8.127, 13.645], [-3.071, 10.604, 13.649], [2.995, 2.856, 15.496], [-7.17, 9.804, 15.569], [0.212, 7.632, 15.564], [-0.694, 3.917, 15.524], [-3.486, 8.701, 15.539], [0.689, 1.527, 15.504], [-4.863, 11.126, 15.533], [-2.095, 6.303, 15.554], [1.613, 5.249, 15.486], [-5.791, 7.379, 15.516], [-4.418, 12.991, 17.497], [-5.309, 9.251, 17.501], [-2.54, 4.427, 17.497], [1.15, 3.39, 17.494], [-1.644, 8.175, 17.502], [-1.162, 2.048, 17.492], [-6.709, 11.672, 17.497], [-3.936, 6.855, 17.503], [-0.244, 5.756, 17.502], [-3.017, 10.566, 17.493], [2.966, 2.884, 19.477], [-7.166, 9.789, 19.403], [0.224, 7.644, 19.41], [-0.695, 3.879, 19.464], [-3.472, 8.715, 19.475], [0.672, 1.522, 19.49], [-4.852, 11.112, 19.507], [-2.087, 6.32, 19.514], [1.594, 5.24, 19.491], [-5.775, 7.384, 19.477]]}}, {"contact_face": "(111)", "contact_strains_percent": [-2.9, -2.9], "area_angstrom2": 24.6, "formula": "C27Si28Ti6Zn17", "electron_barrier_eV": 1.43, "hole_barrier_eV": 1.7, "interface_energy_J_per_m2": 1.24, "rough_electron_barrier_at_the_opposite_face_eV": 1.42, "k_mesh": [6, 6, 1], "largest_force_eV_per_angstrom": 0.111, "relaxation_settled": true, "thickest_mixed_layer_angstrom": 0.2, "contact_atoms": 23, "contact_atoms_over_3.6_angstrom_from_the_semiconductors": 13, "structure_from_the_learned_potential": {"lattice_angstrom": [[4.614, 2.664, 0.0], [-4.614, 2.664, 0.0], [-0.186, -1.532, 36.225]], "species": ["Ti", "Zn", "Zn", "Zn", "Zn", "Zn", "Zn", "Ti", "Si", "Si", "Si", "C", "C", "C", "Si", "Si", "Si", "C", "C", "C", "Si", "Si", "Si", "C", "C", "C", "Si", "Si", "Si", "C", "C", "C", "Si", "Si", "Si", "C", "C", "C", "Si", "Si", "Si", "C", "C", "C", "Si", "Si", "Si", "C", "C", "C", "Si", "Si", "Si", "C", "C", "C", "Si", "Si", "Si", "C", "C", "C", "Ti", "Si", "Zn", "Zn", "Ti", "Zn", "Zn", "Zn", "Zn", "Ti", "Zn", "Zn", "Zn", "Ti", "Zn", "Zn"], "cartesian_positions_angstrom": [[-3.064, 3.555, -14.955], [-0.766, 4.889, -14.898], [1.56, 3.56, -14.9], [-0.756, 2.214, -14.898], [0.835, 2.24, -12.724], [-3.875, 2.263, -12.724], [-1.54, 3.498, -12.723], [-1.526, 0.891, -12.487], [0.025, 5.308, -10.39], [1.508, 2.658, -10.389], [-1.529, 2.698, -10.389], [-1.538, 0.891, -9.834], [-3.075, 3.555, -9.737], [0.001, 3.555, -9.72], [-1.537, 0.892, -7.897], [-3.075, 3.554, -7.861], [-0.0, 3.555, -7.856], [-0.007, 1.774, -7.253], [-3.069, 1.775, -7.253], [3.074, 1.788, -7.253], [-0.003, 1.775, -5.354], [1.544, 4.439, -5.354], [-1.538, 4.445, -5.354], [1.538, 0.889, -4.725], [-1.537, 0.889, -4.718], [0.001, 3.553, -4.726], [1.538, 0.888, -2.832], [-1.538, 0.888, -2.832], [0.0, 3.552, -2.832], [-1.538, 2.664, -2.209], [0.0, 0.0, -2.209], [1.538, 2.664, -2.209], [-1.538, 2.664, -0.315], [0.0, 0.0, -0.315], [1.538, 2.664, -0.315], [1.538, 0.888, 0.315], [-1.538, 0.888, 0.315], [0.0, 3.552, 0.315], [1.538, 0.888, 2.203], [-1.538, 0.888, 2.203], [0.0, 3.552, 2.203], [0.0, 1.776, 2.826], [1.538, 4.44, 2.826], [-1.538, 4.44, 2.826], [-0.001, 1.775, 4.72], [1.538, 4.439, 4.721], [-1.537, 4.438, 4.721], [1.536, 0.888, 5.353], [-1.538, 0.886, 5.355], [0.001, 3.55, 5.356], [1.535, 0.885, 7.237], [-1.539, 0.883, 7.242], [0.002, 3.55, 7.243], [-1.543, 2.663, 7.855], [1.541, 2.657, 7.872], [-4.613, 2.66, 7.873], [-1.556, 2.672, 9.746], [1.551, 2.683, 9.768], [-0.014, 5.302, 9.77], [-0.006, 3.522, 10.384], [-1.52, 0.909, 10.396], [1.508, 0.894, 10.415], [-0.191, 1.93, 12.138], [-2.553, 3.342, 12.315], [2.214, 3.304, 12.372], [-0.216, 4.472, 12.378], [-3.244, 2.032, 14.468], [-0.946, 0.683, 14.546], [1.367, 2.016, 14.545], [-0.911, 3.312, 14.597], [-1.723, 2.011, 16.793], [2.894, 2.008, 16.785], [0.582, 0.686, 16.78], [0.603, 3.366, 16.799], [-0.179, 4.688, 19.043], [-0.172, 2.023, 19.057], [2.135, 3.346, 19.046], [-2.477, 3.354, 19.043]]}, "structure_relaxed_in_r2scan": {"lattice_angstrom": [[4.614, 2.664, 0.0], [-4.614, 2.664, 0.0], [-0.159, -1.526, 36.244]], "species": ["Ti", "Zn", "Zn", "Zn", "Zn", "Zn", "Zn", "Ti", "Si", "Si", "Si", "C", "C", "C", "Si", "Si", "Si", "C", "C", "C", "Si", "Si", "Si", "C", "C", "C", "Si", "Si", "Si", "C", "C", "C", "Si", "Si", "Si", "C", "C", "C", "Si", "Si", "Si", "C", "C", "C", "Si", "Si", "Si", "C", "C", "C", "Si", "Si", "Si", "C", "C", "C", "Si", "Si", "Si", "C", "C", "C", "Ti", "Si", "Zn", "Zn", "Ti", "Zn", "Zn", "Zn", "Zn", "Ti", "Zn", "Zn", "Zn", "Ti", "Zn", "Zn"], "cartesian_positions_angstrom": [[-3.067, 3.545, -14.981], [-0.769, 4.888, -14.873], [1.556, 3.551, -14.878], [-0.764, 2.214, -14.87], [0.828, 2.238, -12.739], [-3.885, 2.262, -12.74], [-1.541, 3.501, -12.735], [-1.532, 0.893, -12.393], [0.044, 5.3, -10.401], [1.496, 2.646, -10.399], [-1.528, 2.717, -10.398], [-1.534, 0.891, -9.852], [-3.073, 3.554, -9.726], [0.004, 3.555, -9.711], [-1.535, 0.889, -7.905], [-3.073, 3.553, -7.861], [0.003, 3.553, -7.853], [-0.005, 1.772, -7.248], [-3.064, 1.773, -7.247], [3.077, 1.787, -7.248], [-0.004, 1.773, -5.354], [1.545, 4.438, -5.354], [-1.538, 4.447, -5.354], [1.538, 0.889, -4.722], [-1.537, 0.889, -4.714], [0.001, 3.553, -4.725], [1.538, 0.888, -2.832], [-1.538, 0.888, -2.832], [0.0, 3.552, -2.832], [-1.538, 2.664, -2.209], [0.0, 0.0, -2.209], [1.538, 2.664, -2.209], [-1.538, 2.664, -0.315], [0.0, 0.0, -0.315], [1.538, 2.664, -0.315], [1.538, 0.888, 0.315], [-1.538, 0.888, 0.315], [0.0, 3.552, 0.315], [1.538, 0.888, 2.203], [-1.538, 0.888, 2.203], [0.0, 3.552, 2.203], [0.0, 1.776, 2.826], [1.538, 4.44, 2.826], [-1.538, 4.44, 2.826], [-0.002, 1.777, 4.72], [1.537, 4.44, 4.721], [-1.54, 4.44, 4.722], [1.534, 0.89, 5.348], [-1.539, 0.888, 5.35], [-0.0, 3.552, 5.351], [1.532, 0.893, 7.236], [-1.541, 0.888, 7.24], [-0.002, 3.555, 7.242], [-1.548, 2.67, 7.847], [1.538, 2.665, 7.864], [-4.615, 2.666, 7.863], [-1.562, 2.681, 9.74], [1.547, 2.696, 9.766], [-0.021, 5.309, 9.764], [-0.017, 3.535, 10.374], [-1.531, 0.921, 10.384], [1.509, 0.901, 10.404], [-0.18, 1.925, 12.133], [-2.568, 3.321, 12.332], [2.231, 3.291, 12.387], [-0.188, 4.464, 12.386], [-3.24, 2.03, 14.512], [-0.94, 0.684, 14.554], [1.354, 2.011, 14.552], [-0.9, 3.305, 14.593], [-1.718, 2.0, 16.812], [2.902, 1.996, 16.765], [0.585, 0.677, 16.813], [0.602, 3.336, 16.82], [-0.182, 4.694, 19.056], [-0.169, 2.029, 19.107], [2.151, 3.336, 19.056], [-2.46, 3.362, 19.065]]}}, {"contact_face": "(100)", "contact_strains_percent": [-2.9, -6.5], "area_angstrom2": 41.0, "formula": "C40Si45Ti12Zn29", "electron_barrier_eV": 1.59, "hole_barrier_eV": 1.54, "interface_energy_J_per_m2": 1.44, "rough_electron_barrier_at_the_opposite_face_eV": 1.12, "k_mesh": [6, 4, 1], "largest_force_eV_per_angstrom": 0.083, "relaxation_settled": true, "thickest_mixed_layer_angstrom": 0.4, "contact_atoms": 41, "contact_atoms_over_3.6_angstrom_from_the_semiconductors": 27, "structure_from_the_learned_potential": {"lattice_angstrom": [[4.614, 2.664, 0.0], [-6.152, 5.327, 0.0], [1.421, 1.453, 36.453]], "species": ["Zn", "Zn", "Zn", "Zn", "Zn", "Zn", "Zn", "Zn", "Si", "Ti", "Ti", "Ti", "Si", "Si", "Si", "Si", "Si", "C", "C", "C", "C", "C", "Si", "Si", "Si", "Si", "Si", "C", "C", "C", "C", "C", "Si", "Si", "Si", "Si", "Si", "C", "C", "C", "C", "C", "Si", "Si", "Si", "Si", "Si", "C", "C", "C", "C", "C", "Si", "Si", "Si", "Si", "Si", "C", "C", "C", "C", "C", "Si", "Si", "Si", "Si", "Si", "C", "C", "C", "C", "C", "Si", "Si", "Si", "Si", "Si", "C", "C", "C", "C", "C", "Si", "Si", "Si", "Si", "Si", "C", "C", "C", "C", "C", "Si", "Si", "Si", "Si", "Ti", "Ti", "Ti", "Zn", "Zn", "Zn", "Zn", "Zn", "Zn", "Zn", "Zn", "Zn", "Ti", "Ti", "Ti", "Zn", "Zn", "Zn", "Zn", "Zn", "Zn", "Zn", "Zn", "Zn", "Ti", "Ti", "Ti", "Zn", "Zn", "Zn"], "cartesian_positions_angstrom": [[1.038, 4.464, -14.836], [-1.309, 3.077, -14.796], [2.292, 2.073, -14.771], [-0.001, 0.818, -14.731], [-2.564, 5.268, -14.639], [-0.207, 6.706, -14.587], [-0.533, 4.681, -12.822], [1.658, 3.321, -12.698], [-0.814, 1.992, -12.602], [-2.064, 6.906, -12.57], [-2.998, 3.53, -12.472], [-4.67, 6.053, -12.313], [-0.02, 5.317, -10.443], [-3.058, 5.332, -10.425], [1.566, 2.688, -10.355], [-1.478, 2.636, -10.348], [4.576, 2.692, -10.313], [-3.059, 3.534, -9.856], [-4.611, 6.216, -9.802], [-1.537, 6.215, -9.78], [0.019, 3.565, -9.738], [3.068, 3.564, -9.671], [-3.075, 3.546, -7.909], [-1.542, 6.214, -7.88], [-4.613, 6.22, -7.885], [0.006, 3.56, -7.858], [3.072, 3.559, -7.817], [-4.61, 4.438, -7.285], [-1.548, 4.438, -7.271], [-3.077, 7.097, -7.25], [0.011, 1.781, -7.243], [1.532, 4.456, -7.239], [0.007, 1.778, -5.346], [-4.611, 4.44, -5.363], [-3.076, 7.1, -5.349], [1.536, 4.449, -5.344], [-1.543, 4.44, -5.359], [1.54, 0.885, -4.724], [-3.078, 3.557, -4.723], [-1.535, 6.215, -4.73], [3.077, 3.553, -4.726], [-0.003, 3.556, -4.725], [1.538, 0.888, -2.832], [-3.076, 3.552, -2.832], [-1.538, 6.215, -2.832], [3.076, 3.552, -2.832], [0.0, 3.552, -2.832], [-3.076, 5.327, -2.209], [-1.538, 2.664, -2.209], [0.0, 5.327, -2.209], [0.0, 0.0, -2.209], [1.538, 2.664, -2.209], [-3.076, 5.327, -0.315], [-1.538, 2.664, -0.315], [0.0, 5.327, -0.315], [0.0, 0.0, -0.315], [1.538, 2.664, -0.315], [1.538, 0.888, 0.315], [-3.076, 3.552, 0.315], [-1.538, 6.215, 0.315], [3.076, 3.552, 0.315], [0.0, 3.552, 0.315], [1.538, 0.888, 2.203], [-3.076, 3.552, 2.203], [-1.538, 6.215, 2.203], [3.076, 3.552, 2.203], [0.0, 3.552, 2.203], [0.0, 1.776, 2.826], [-4.614, 4.44, 2.826], [-3.076, 7.103, 2.826], [1.538, 4.44, 2.826], [-1.538, 4.44, 2.826], [-0.003, 1.772, 4.717], [-4.618, 4.438, 4.718], [-3.075, 7.103, 4.73], [1.541, 4.438, 4.721], [-1.537, 4.442, 4.721], [1.532, 0.883, 5.342], [-3.077, 3.552, 5.347], [-1.535, 6.213, 5.372], [3.076, 3.555, 5.37], [0.001, 3.549, 5.346], [0.01, 3.538, 7.225], [-3.081, 3.563, 7.226], [1.513, 0.871, 7.224], [3.083, 3.544, 7.275], [-1.54, 6.222, 7.278], [1.536, 2.642, 7.841], [-3.093, 5.333, 7.843], [-1.54, 2.686, 7.859], [0.021, 5.31, 7.86], [4.61, 2.66, 7.905], [-1.687, 2.918, 9.72], [0.142, 5.058, 9.722], [1.66, 2.387, 9.724], [-3.257, 5.574, 9.727], [-0.001, 0.008, 9.997], [1.922, 4.228, 11.503], [-1.532, 4.871, 11.506], [-4.136, 4.04, 11.568], [-0.1, 2.392, 11.575], [2.991, 1.725, 11.866], [-1.138, 6.741, 13.565], [-0.881, 0.972, 13.571], [0.152, 4.53, 13.587], [-2.152, 3.191, 13.588], [1.396, 2.317, 13.676], [-3.451, 5.374, 13.673], [-1.628, 4.967, 15.643], [1.952, 4.092, 15.648], [-5.256, 5.841, 15.647], [-3.944, 3.637, 15.631], [-0.357, 2.752, 15.634], [3.218, 1.854, 15.613], [0.153, 4.525, 17.666], [-0.872, 0.978, 17.664], [-3.442, 5.413, 17.656], [-1.125, 6.747, 17.658], [-2.154, 3.199, 17.667], [1.423, 2.297, 17.662], [-1.644, 4.991, 19.661], [1.934, 4.073, 19.66], [-5.221, 5.835, 19.696], [-3.948, 3.641, 19.744], [-0.365, 2.728, 19.756], [3.221, 1.857, 19.677]]}, "structure_relaxed_in_r2scan": {"lattice_angstrom": [[4.614, 2.664, 0.0], [-6.152, 5.327, 0.0], [1.482, 1.337, 36.568]], "species": ["Zn", "Zn", "Zn", "Zn", "Zn", "Zn", "Zn", "Zn", "Si", "Ti", "Ti", "Ti", "Si", "Si", "Si", "Si", "Si", "C", "C", "C", "C", "C", "Si", "Si", "Si", "Si", "Si", "C", "C", "C", "C", "C", "Si", "Si", "Si", "Si", "Si", "C", "C", "C", "C", "C", "Si", "Si", "Si", "Si", "Si", "C", "C", "C", "C", "C", "Si", "Si", "Si", "Si", "Si", "C", "C", "C", "C", "C", "Si", "Si", "Si", "Si", "Si", "C", "C", "C", "C", "C", "Si", "Si", "Si", "Si", "Si", "C", "C", "C", "C", "C", "Si", "Si", "Si", "Si", "Si", "C", "C", "C", "C", "C", "Si", "Si", "Si", "Si", "Ti", "Ti", "Ti", "Zn", "Zn", "Zn", "Zn", "Zn", "Zn", "Zn", "Zn", "Zn", "Ti", "Ti", "Ti", "Zn", "Zn", "Zn", "Zn", "Zn", "Zn", "Zn", "Zn", "Zn", "Ti", "Ti", "Ti", "Zn", "Zn", "Zn"], "cartesian_positions_angstrom": [[0.962, 4.582, -14.9], [-1.352, 3.192, -14.854], [2.216, 2.217, -14.846], [-0.035, 0.981, -14.833], [-2.632, 5.342, -14.714], [-0.252, 6.81, -14.642], [-0.637, 4.839, -12.822], [1.556, 3.405, -12.729], [-0.879, 2.072, -12.663], [-2.193, 7.155, -12.797], [-3.06, 3.608, -12.474], [-4.675, 6.107, -12.272], [-0.019, 5.293, -10.43], [-3.017, 5.348, -10.455], [1.582, 2.674, -10.369], [-1.454, 2.604, -10.36], [4.577, 2.591, -10.354], [-3.038, 3.522, -9.874], [-4.612, 6.188, -9.822], [-1.513, 6.17, -9.696], [0.035, 3.538, -9.733], [3.095, 3.528, -9.683], [-3.062, 3.535, -7.912], [-1.53, 6.186, -7.844], [-4.607, 6.199, -7.896], [0.015, 3.538, -7.858], [3.086, 3.537, -7.829], [-4.596, 4.424, -7.271], [-1.534, 4.41, -7.246], [-3.073, 7.08, -7.243], [0.02, 1.76, -7.24], [1.544, 4.438, -7.245], [0.012, 1.765, -5.348], [-4.603, 4.431, -5.36], [-3.075, 7.089, -5.35], [1.541, 4.438, -5.349], [-1.536, 4.423, -5.35], [1.543, 0.876, -4.719], [-3.073, 3.546, -4.718], [-1.531, 6.206, -4.729], [3.08, 3.544, -4.725], [0.006, 3.543, -4.722], [1.538, 0.888, -2.832], [-3.076, 3.552, -2.832], [-1.538, 6.215, -2.832], [3.076, 3.552, -2.832], [0.0, 3.552, -2.832], [-3.076, 5.327, -2.209], [-1.538, 2.664, -2.209], [0.0, 5.327, -2.209], [0.0, 0.0, -2.209], [1.538, 2.664, -2.209], [-3.076, 5.327, -0.315], [-1.538, 2.664, -0.315], [0.0, 5.327, -0.315], [0.0, 0.0, -0.315], [1.538, 2.664, -0.315], [1.538, 0.888, 0.315], [-3.076, 3.552, 0.315], [-1.538, 6.215, 0.315], [3.076, 3.552, 0.315], [0.0, 3.552, 0.315], [1.538, 0.888, 2.203], [-3.076, 3.552, 2.203], [-1.538, 6.215, 2.203], [3.076, 3.552, 2.203], [0.0, 3.552, 2.203], [0.0, 1.776, 2.826], [-4.614, 4.44, 2.826], [-3.076, 7.103, 2.826], [1.538, 4.44, 2.826], [-1.538, 4.44, 2.826], [-0.004, 1.771, 4.717], [-4.62, 4.438, 4.717], [-3.077, 7.103, 4.733], [1.54, 4.437, 4.722], [-1.539, 4.444, 4.722], [1.528, 0.882, 5.339], [-3.08, 3.553, 5.34], [-1.535, 6.214, 5.368], [3.076, 3.556, 5.367], [-0.002, 3.548, 5.341], [0.005, 3.54, 7.219], [-3.085, 3.563, 7.219], [1.501, 0.867, 7.228], [3.08, 3.541, 7.279], [-1.546, 6.225, 7.279], [1.526, 2.642, 7.827], [-3.101, 5.329, 7.827], [-1.546, 2.694, 7.859], [0.021, 5.307, 7.86], [4.601, 2.658, 7.922], [-1.744, 2.926, 9.713], [0.129, 5.021, 9.715], [1.721, 2.413, 9.703], [-3.2, 5.615, 9.703], [-0.063, -0.026, 10.067], [1.941, 4.214, 11.495], [-1.535, 4.903, 11.496], [-4.123, 4.056, 11.514], [-0.089, 2.402, 11.518], [2.95, 1.705, 11.905], [-1.125, 6.755, 13.56], [-0.859, 0.972, 13.546], [0.16, 4.547, 13.582], [-2.135, 3.195, 13.584], [1.368, 2.324, 13.691], [-3.458, 5.35, 13.688], [-1.621, 4.983, 15.649], [1.966, 4.09, 15.648], [-5.251, 5.853, 15.653], [-3.931, 3.644, 15.658], [-0.346, 2.765, 15.655], [3.223, 1.861, 15.619], [0.162, 4.529, 17.678], [-0.861, 0.975, 17.688], [-3.438, 5.425, 17.678], [-1.115, 6.756, 17.685], [-2.145, 3.204, 17.678], [1.433, 2.301, 17.689], [-1.638, 4.984, 19.678], [1.946, 4.101, 19.676], [-5.204, 5.854, 19.762], [-3.952, 3.652, 19.735], [-0.356, 2.744, 19.736], [3.241, 1.873, 19.731]]}}], "notes_on_the_results": {"notes": ["the chemical potentials given are in the middle of the range that the two crystals allow; the search could add or remove atoms at those, as if from a reservoir, and the interface energy includes what that gained; had the two crystals been their only source, with pure elements left over, the same cells would give about 1.7 J/m², or less if those elements reacted in turn"]}, "run_times": ["structure search with the learned potential PET-MAD, 3 runs (78 to 223 atoms): 386 to 1,403 s each on 16 vCPUs (AMD EPYC).", "r²SCAN relaxation in our DFT code, 3 runs (78 to 223 atoms): 69 to 454 s each on 16 vCPUs (AMD EPYC).", "r²SCAN single point in our DFT code (223 atoms): 1,026 s on 16 vCPUs (AMD EPYC).", "r²SCAN single point in our DFT code, 2 runs (78 to 126 atoms): 46 to 184 s each on 16 vCPUs (AMD EPYC, Intel Xeon)."]}